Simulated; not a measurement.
{"formula": "C30H16CuN6O2", "space_group": "P-1", "property": "band gap", "method": {"name": "HSE06, without phonons or spin–orbit coupling", "program": "dft", "known_error": "In our tests on nine magnetic oxides of copper, HSE06's gap was always wider than the measured one, by 1.4 eV on average."}, "notes": ["The least direct gap is taken within one spin.", "Coordinates of k are in the reciprocal axes of the conventional cell.", "The remaining notes are on the crystal's structure and ground state.", "r²SCAN binds monovalent Cu in oxides too weakly against divalent Cu and the metal, by about 0.1 eV for each Cu atom in our test against measurement. So it makes Cu₂O unstable against CuO and Cu, though the real one is stable.", "r²SCAN+rVV10 can choose the wrong magnetic order, or give one to a crystal that really has none."], "caution": "The crystal's structure or ground state is in some doubt; see the notes after the results.", "structure": {"cell": {"a": 6.954, "b": 7.408, "c": 11.663, "alpha": 82.3, "beta": 86.92, "gamma": 68.26}, "sites": [["Cu", "1a", 0, 0, 0], ["C", "2i", 0.0458, 0.7635, 0.6138], ["C", "2i", 0.0996, 0.9055, 0.342], ["C", "2i", 0.1276, 0.0589, 0.3901], ["C", "2i", 0.1505, 0.2187, 0.1106], ["C", "2i", 0.1852, 0.3638, 0.1622], ["C", "2i", 0.3148, 0.0312, 0.1167], ["C", "2i", 0.3148, 0.0309, 0.443], ["C", "2i", 0.3407, 0.1855, 0.4941], ["C", "2i", 0.3496, 0.2034, 0.825], ["C", "2i", 0.3733, 0.3226, 0.2174], ["C", "2i", 0.3952, 0.3395, 0.8764], ["C", "2i", 0.4129, 0.7154, 0.0696], ["C", "2i", 0.4685, 0.8591, 0.7766], ["C", "2i", 0.4813, 0.8447, 0.4505], ["C", "2i", 0.4956, 0.0105, 0.8276], ["O", "2i", 0.0192, 0.7593, 0.9418], ["N", "2i", 0.0767, 0.7777, 0.3042], ["N", "2i", 0.1926, 0.6219, 0.6146], ["N", "2i", 0.2736, 0.895, 0.0665], ["H", "2i", 0.0661, 0.5085, 0.1592], ["H", "2i", 0.2164, 0.3278, 0.4891], ["H", "2i", 0.2036, 0.2429, 0.781], ["H", "2i", 0.2854, 0.4886, 0.8755], ["H", "2i", 0.3255, 0.8872, 0.7322], ["H", "2i", 0.3673, 0.6143, 0.0292], ["H", "2i", 0.3933, 0.4374, 0.2584], ["H", "2i", 0.4649, 0.7253, 0.4126]], "relaxed_in": "r²SCAN+rVV10", "starting_structure": "a measured one from the Crystallography Open Database"}, "values": {"band_gap_eV": 0.52, "gap_type": "between opposite spins", "valence_top_at": "zone-boundary point k = (0.5, 0, 0)", "conduction_bottom_at": "zone-boundary point k = (0, 0.5, 0)", "least_direct_gap_eV": 0.55, "least_direct_gap_at": "zone-boundary point k = (0, 0.5, 0)", "sizes_of_the_largest_moments_within_atomic_spheres_μB": {"Cu": 0.71}}, "ground_state": {"method": "r²SCAN+rVV10", "program": "dft", "energy_above_hull_meV_per_atom": 295, "band_gap_eV": 0.23, "magnetic_order": "ferromagnetic", "kind_of_order_is_decided_in_this_method": false}, "notes_on_the_results": {"notes": ["The valence top is in the minority spin, and the conduction bottom in the other.", "The remaining notes are on the crystal's structure and ground state.", "Its volume ends 7% smaller than in the measured structure from which it began. The calculation leaves out thermal and zero-point expansion.", "The magnetic order is undecided, since the lowest states are too close to rank with confidence."]}, "run_times": {"this_property": ["HSE06 single point with band energies, 3 runs (55 atoms, 18 k-points, bands at 7 k-points, spin-polarised): 56 to 72 s each on 32 vCPUs (AMD EPYC), summing to 3.2 min.", "PBEsol+U single point, 2 runs (55 atoms, 6 k-points, spin-polarised): 17 to 39 s each on 4 vCPUs (Intel Xeon).", "PBEsol+U search for the lowest filling of the orbitals (55 atoms, 6 k-points, spin-polarised, light settings): 16 s on 4 vCPUs (AMD EPYC).", "Together these used 1.8 vCPU-hours."]}}